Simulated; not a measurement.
{"formula": "C4H6N2O6", "space_group": "P-1", "property": "spin–orbit splittings at the band edges", "method": {"name": "r²SCAN with spin–orbit coupling", "program": "dft", "known_error": "In our tests on 11 semiconductors with no atom heavier than tellurium, r²SCAN's split-off energies were typically 5% under the measured ones (in Carrier and Wei, arXiv:cond-mat/0403409), while its gaps are usually too narrow, and its spin splittings have had only one test against measurement (Sakano et al., arXiv:1205.3005)."}, "notes": ["The bands, and so the gap, were made self-consistent with spin–orbit coupling, with no atom moved.", "The crystal has an inversion, which with time reversal keeps every level twofold, so no band's spins are split.", "Coordinates of k are in the reciprocal axes of the conventional cell.", "The remaining notes are on the crystal's structure and ground state.", "In a crystal of molecules, the gap in r²SCAN+rVV10 was typically 35 to 45% narrower than by G₀W₀ in our tests."], "values": {"r²SCAN_gap_without_the_coupling_eV": 3.47, "r²SCAN_gap_with_the_coupling_eV": 3.47, "valence_top_at": "Γ", "conduction_bottom_at": "zone-boundary point k = (0.5, 0, −0.5)", "valence_spin_splitting_meV": 0, "valence_spin_splitting_coefficient_α_eV_Å": 0, "conduction_spin_splitting_meV": 0, "conduction_spin_splitting_coefficient_α_eV_Å": 0}, "structure": {"cell": {"a": 6.569, "b": 7.504, "c": 7.444, "alpha": 105.96, "beta": 93.54, "gamma": 115.82}, "sites": [["C", "2i", 0.1081, 0.3138, 0.0749], ["C", "2i", 0.1057, 0.7054, 0.6716], ["C", "2i", 0.1555, 0.1423, 0.3173], ["C", "2i", 0.2587, 0.2411, 0.1688], ["H", "2i", 0.0825, 0.8814, 0.5124], ["H", "2i", 0.1097, 0.5574, 0.8661], ["H", "2i", 0.392, 0.1583, 0.95], ["H", "2i", 0.3855, 0.8914, 0.2602], ["H", "2i", 0.4298, 0.6003, 0.6727], ["H", "2i", 0.4624, 0.7278, 0.2871], ["O", "2i", 0.1324, 0.3406, 0.9226], ["O", "2i", 0.2285, 0.0403, 0.3778], ["O", "2i", 0.2498, 0.6738, 0.5906], ["O", "2i", 0.2985, 0.0971, 0.0393], ["O", "2i", 0.4574, 0.433, 0.269], ["O", "2i", 0.4359, 0.7905, 0.1969], ["N", "2i", 0.009, 0.8145, 0.6115], ["N", "2i", 0.0363, 0.6378, 0.8204]], "relaxed_in": "r²SCAN+rVV10", "starting_structure": "a measured one from the Crystallography Open Database"}, "ground_state": {"method": "r²SCAN+rVV10", "program": "dft", "energy_above_hull_meV_per_atom": 121, "magnetic_order": "none"}, "notes_on_the_results": {"notes": ["Without the coupling, neither edge is a threefold level that lies clear of the other bands, so no split-off energy is given.", "The remaining notes are on the crystal's structure and ground state.", "Its volume ends 6% smaller than in the measured structure from which it began. The calculation leaves out thermal and zero-point expansion."]}, "run_times": {"this_property": ["r²SCAN single point, 2 runs (36 atoms): 5 s (36 k-points) and 10 s (150 k-points) on 16 vCPUs (AMD EPYC).", "r²SCAN single point with band energies, 3 runs (36 atoms, 36 k-points): from 5 s (bands at 15 k-points) to 9 s (bands at 155 k-points) on 16 vCPUs (AMD EPYC), summing to 22 s.", "r²SCAN+SOC single point with band energies (36 atoms, 36 k-points, with a search for the band edges over many further k-points): 11 s on 16 vCPUs (AMD EPYC).", "Together these used 13 vCPU-minutes."]}}